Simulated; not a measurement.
{"formula": "CsMnBr3", "space_group": "P6_3/mmc", "property": "magnetocrystalline anisotropy and orbital moments", "method": {"name": "r²SCAN with spin–orbit coupling, in the projected form, by second variation, without the spins' canting", "program": "dft", "known_error": "On insulators with first-row d³ or high-spin d⁵ ions in our tests, it missed the measured anisotropy by up to 0.35 meV per magnetic atom. On eight of those in the DFT code, second variation missed by up to 0.13 meV, which was half of that crystal's measured value, and gave the wrong sign for one with a tiny anisotropy. r²SCAN has no unique form for spins that can tilt. On 60 random magnets with small cells, in the DFT code but with older PAW data and coarser k-meshes, the spin–orbit part in its multicollinear form, which we trust less, differed from the projected form's by a median of 21%, and had the other sign for 6."}, "notes": ["These values belong to the calculated collinear order, which may well not be the real one, and another order would have others.", "Spin–orbit coupling is added to the collinear state by second variation. In r²SCAN the spin moments within atomic spheres are Mn ±4.48 μB. This calculation leaves out the U, so its moments and gap differ from the ground state's. Without spin–orbit coupling, and on a rough k-mesh, the gap is about 3.3 eV.", "The anisotropy is for 0 K, and includes the dipolar energy. We haven't tested the orbital moments against measurements.", "The remaining notes are on the crystal's structure and ground state.", "In our tests on five chlorides and bromides, the gap in r²SCAN with a U was up to 1.5 eV too narrow.", "r²SCAN+U+rVV10 can choose the wrong magnetic order, or give one to a crystal that really has none."], "values": {"anisotropy_constant_MJ_per_m3": -0.075, "anisotropy_energy_meV_per_magnetic_atom": -0.074, "easy_plane_at_right_angles_to": "c", "direction_is_clear_of_the_known_error": false, "orbital_moments_μB": {"spins along c": {"Mn": 0.013}, "spins along a": {"Mn": 0.013}}}, "structure": {"cell": {"a": 7.565, "c": 6.441}, "sites": [["Cs", "2c", "1/3", "2/3", 0.25], ["Mn", "2a", 0, 0, 0], ["Br", "6h", 0.8359, 0.6718, 0.25]], "relaxed_in": "r²SCAN+U+rVV10 (U = 1.7 eV on Mn)", "starting_structure": "a measured one from the Crystallography Open Database"}, "measured": ["The measured direction of the moments is in the basal plane, at a low temperature, by neutron scattering (quoted by Collins and Petrenko, arXiv:cond-mat/9706153, 1997).", "A measured direction is that of the real order, which may not be the calculated one, and can change with temperature."], "ground_state": {"method": "r²SCAN+U+rVV10", "program": "dft", "energy_above_hull_meV_per_atom": 0, "magnetic_order": "antiferromagnetic"}, "notes_on_the_results": {"notes": ["In the calculated order, spins are opposed in all of the Mn–Mn pairs at 3.22 Å. The real crystal's pattern can be another.", "The spins come out lying in the plane at right angles to c. Along c they cost 0.074 meV per magnetic atom more, so K = −0.075 MJ/m³. In our tests on insulators semilocal functionals have missed by as much as this K, so which direction is easiest is in some doubt. The order has less symmetry than the crystal, and this is for the domain whose spins are reversed by the shortest step along [110] and kept by that along a.", "In meV per magnetic atom, the energy along a less that along c is made of +0.019 from spin–orbit coupling in second variation and −0.093 from the dipolar fields between the atoms (without a sample's shape). Half the change in each element's spin–orbit energy is Cs +0.000, Mn −0.037, Br +0.056. That splits what two elements cause together equally between them, and would add up to the first part if second order were exact.", "Orbital moments are means over a site's atoms, projected on orthogonalised (Löwdin) atomic orbitals, in second variation, and positive where parallel to the atom's spin.", "The dipolar part is summed over the spin density of the run without spin–orbit coupling. It leaves out each atom's field on itself, taking an atom to be all the points that lie nearest to it. With touching spheres as the atoms, it would be −0.094 meV per magnetic atom, in place of −0.093.", "In its projected form, r²SCAN sees the spin density only along the direction that is being tested, so a tilt of the spins away from that direction has no exchange field. Symmetry lets the spins cant when they lie along some of these directions. The projected form leaves out the energy of that canting, which can exceed the whole anisotropy, and reverse its sign. Second variation in the multicollinear form, which includes canting but can also give an ion a false anisotropy, above all one of spin ½, would make the whole energy along a less that along c −0.074 meV per magnetic atom, in place of −0.074.", "The finest k-mesh has 144 points, with a smearing of 0.05 eV. The directions are compared by their free energies at that smearing. The PAW data and the cutoff, of 528 eV, are the defaults of the DFT code."]}, "run_times": {"this_property": ["r²SCAN single point (20 atoms, 18 k-points, spin-polarised): 7 s on 8 vCPUs (Intel Xeon).", "NumPy and SciPy, dipolar sum over the spin density: 7 s on 8 vCPUs (Intel Xeon).", "r²SCAN single point with force-theorem magnetic anisotropy, continued from the converged state, 3 runs (20 atoms, 18 k-points, spin-polarised): from 36 s to 2.7 min (144-point k-mesh for the non-self-consistent bands) on 8 vCPUs (Intel Xeon), summing to 4.9 min.", "Together these used 41 vCPU-minutes."]}}